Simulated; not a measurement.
{"material": "amorphous Sn₇₂In₁₇Ga₁₁ oxide", "family": "amorphous oxide semiconductors", "design": {"base": "Sn", "second": "In", "second_percent": 17, "third": "Ga", "third_percent": 11, "fourth": null, "fourth_percent": 0}, "nominal_atomic_percent": {"Ga": 3.85, "In": 5.94, "O": 65.03, "Sn": 25.17}, "method": "One cell of this glass, which learned potentials quenched from the melt and DFT then relaxed. One cell's values scatter about the glass's. Springs kept the hot anions from pairing. So fast a quench leaves more disorder than a real glass has, and the composition may really crystallise or unmix. VASP then calculated the cells in r²SCAN+rVV10 at one k-point, without spin. A cell counts as relaxed if no force is over 0.15 eV/Å. A learned potential proposes how the ions follow a strain or a field, and directions in which it slides are pinned. That can leave one cell's modulus a fifth too high. The moduli are Voigt's averages, an upper bound. Neighbours are counted within 1.32 times the cation's usual distance to its three nearest anions, and their means are over the cations. The mean bond length averages each kind of bond's median. The formation energy is from the elements' crystals and molecules, whose runs had their own cutoff and k-meshes, with no correction. The electrons' responses are plain r²SCAN's. ε∞ is from our DFT code, by perturbation theory on a 3×3×3 mesh, with the cells as VASP had relaxed them. The ions' part of κ is VASP's, with Born charges from a finite field at one k-point. The spectrum is VASP's, of independent electrons on a 3×3×3 mesh, with the empty bands raised by HSE06's shift. Tauc's line is fitted where α is 30,000 to 200,000 per cm, and no gap is given where it ends well below the cells' lowest transitions. The index is at 633 nm, from our DFT code's ε∞, with that spectrum's dispersion.", "check_against_measurements": {"summary": "Against measurements on dense films and bulk glasses of oxides and oxynitrides, this method's mean error, and its root-mean-square error in a change, were: density 1% low and 5% (45 cases); Young's modulus 18% low and 21% (29 cases); index 1% high and 3% (34 cases); dielectric constant κ 3% low and 37% (76 cases); Tauc gap 13% low and 23% (31 cases, and 1 with no value). Over amorphous materials of all sorts, they were 1% high and 2% for 50 bond lengths, and 1% high and 13% for 53 coordination numbers. No formation energy or thermal conductivity was compared. Those cases had ε∞ from VASP's finite field at one k-point, so the index and κ with our DFT code's ε∞ haven't been compared with measurements.", "properties": {"density": {"bar": "met", "least_change_taken_as_resolved": "12%"}, "Young's modulus": {"bar": "missed, with an error in a change of 21% (23% among films), against a bar of 11% and 64% for predicting no change", "least_change_taken_as_resolved": "26%"}, "refractive index": {"bar": "missed, with an error in a change of 4.1% among films, against a bar of 3.5% and 19% for predicting no change", "least_change_taken_as_resolved": "7%"}, "dielectric constant κ": {"bar": "missed, with an error in a change of 37% (45% among films), against a bar of 15% and 90% for predicting no change", "least_change_taken_as_resolved": "57%"}, "mean bond length": {"bar": "missed, with an error in a change of 2.7% among films, against a bar of 2% and 22% for predicting no change", "least_change_taken_as_resolved": "4%"}, "mean coordination number": {"bar": "missed, with an error in a change of 13% (15% among films), against a bar of 10% and 69% for predicting no change", "least_change_taken_as_resolved": "17%"}}}, "atoms_in_the_cell": {"Ga": 4, "In": 6, "O": 65, "Sn": 25}, "density_g_per_cm3": 6.406, "youngs_modulus_gpa": 117.501, "mean_coordination": 5.657, "mean_bond_length_angstrom": 2.068, "formation_energy_ev_per_atom": -1.777, "static_dielectric_constant": 12.863, "refractive_index": 2.111, "tauc_gap_ev": 2.31, "bulk_modulus_gpa": 115.288, "shear_modulus_gpa": 44.169, "electronic_dielectric_constant": 4.212, "hse06_gap_between_levels_at_gamma_ev": 2.031, "failures": [], "structure_from_the_learned_potential": {"cubic_cell_side_angstrom": 10.891, "positions_angstrom": {"Ga": [[4.145, 8.815, 10.813], [3.87, 4.198, 8.747], [4.008, 4.189, 3.701], [1.797, 2.197, 7.225]], "In": [[4.935, 1.085, 8.431], [2.072, 6.816, 8.952], [2.146, 8.927, 2.356], [0.309, 6.509, 0.798], [7.322, 5.36, 3.539], [8.108, 9.016, 2.418]], "O": [[0.75, 5.473, 7.952], [1.632, 1.987, 2.923], [6.407, 6.933, 4.748], [2.279, 9.438, 0.295], [6.801, 0.465, 9.251], [0.2, 7.944, 2.279], [10.38, 4.935, 10.553], [7.967, 3.121, 4.952], [3.49, 0.226, 2.714], [1.972, 1.63, 10.822], [4.261, 10.426, 9.81], [3.273, 8.236, 4.078], [7.003, 10.409, 1.108], [9.367, 8.411, 4.177], [8.534, 8.25, 0.429], [2.851, 1.102, 8.188], [5.992, 7.976, 10.55], [9.539, 7.464, 7.338], [5.701, 5.01, 0.56], [2.37, 6.931, 0.984], [10.735, 10.255, 6.54], [6.772, 8.909, 8.3], [5.783, 4.104, 4.105], [5.248, 5.44, 8.731], [5.906, 3.296, 7.158], [6.949, 6.414, 7.146], [4.786, 8.534, 6.57], [1.403, 2.061, 5.469], [10.856, 4.237, 5.447], [4.44, 8.91, 1.756], [2.36, 4.569, 4.421], [7.982, 6.055, 9.506], [1.044, 7.059, 5.371], [3.462, 3.77, 1.893], [8.575, 1.474, 7.451], [6.264, 9.452, 3.61], [7.572, 2.651, 1.58], [4.358, 5.977, 2.812], [8.118, 9.595, 5.872], [7.575, 3.482, 9.915], [1.1, 10.221, 3.795], [0.433, 10.645, 9.205], [8.973, 10.091, 8.878], [1.736, 8.637, 7.833], [4.698, 2.799, 9.667], [0.066, 7.44, 9.661], [2.79, 3.78, 7.307], [3.857, 7.653, 9.417], [3.132, 6.512, 6.943], [9.1, 10.779, 2.983], [9.843, 1.455, 4.83], [5.837, 0.718, 6.546], [3.01, 10.459, 5.91], [8.385, 5.253, 1.576], [4.046, 2.294, 4.544], [6.539, 1.235, 3.7], [8.938, 6.005, 4.728], [6.861, 7.174, 2.297], [2.837, 5.024, 10.052], [0.055, 2.421, 7.828], [5.009, 1.559, 1.165], [8.937, 4.392, 7.586], [9.788, 1.859, 10.779], [0.332, 5.295, 2.706], [9.915, 3.002, 2.546]], "Sn": [[5.366, 7.41, 8.048], [6.088, 2.986, 0.244], [9.182, 3.586, 0.64], [5.138, 7.768, 3.429], [2.859, 8.482, 6.079], [10.663, 9.018, 8.082], [2.508, 0.758, 4.476], [7.019, 4.609, 8.194], [7.41, 10.639, 7.362], [7.256, 6.547, 0.425], [9.866, 1.144, 9.003], [8.453, 1.791, 3.299], [2.291, 10.871, 9.789], [7.32, 9.549, 10.188], [5.944, 2.419, 5.32], [8.029, 7.55, 5.844], [5.515, 10.849, 2.407], [9.856, 5.895, 8.715], [10.152, 10.298, 4.683], [9.556, 2.885, 6.301], [3.016, 1.863, 1.501], [10.63, 6.807, 3.913], [3.741, 5.526, 0.915], [1.738, 5.271, 6.21], [0.673, 3.519, 3.698]]}}, "structure_relaxed_by_dft": {"cubic_cell_side_angstrom": 10.885, "positions_angstrom": {"Ga": [[4.159, 8.812, 10.809], [3.876, 4.194, 8.722], [4.002, 4.192, 3.679], [1.782, 2.195, 7.218]], "In": [[4.927, 1.091, 8.432], [2.079, 6.819, 8.972], [2.147, 8.924, 2.349], [0.286, 6.511, 0.801], [7.331, 5.344, 3.539], [8.117, 9.01, 2.418]], "O": [[0.76, 5.477, 7.952], [1.633, 1.996, 2.903], [6.403, 6.915, 4.75], [2.283, 9.432, 0.291], [6.79, 0.458, 9.253], [0.193, 7.947, 2.281], [10.381, 4.925, 10.541], [7.954, 3.127, 4.956], [3.486, 0.217, 2.706], [1.985, 1.627, 10.795], [4.271, 10.439, 9.82], [3.264, 8.225, 4.076], [6.999, 10.402, 1.109], [9.37, 8.408, 4.186], [8.547, 8.242, 0.424], [2.847, 1.096, 8.176], [5.991, 7.981, 10.588], [9.535, 7.457, 7.332], [5.707, 5.008, 0.563], [2.355, 6.926, 0.957], [10.721, 10.238, 6.544], [6.757, 8.877, 8.303], [5.782, 4.095, 4.082], [5.255, 5.445, 8.737], [5.882, 3.319, 7.144], [6.948, 6.396, 7.132], [4.788, 8.543, 6.537], [1.383, 2.055, 5.452], [10.853, 4.236, 5.457], [4.436, 8.901, 1.77], [2.357, 4.579, 4.417], [7.985, 6.048, 9.505], [1.05, 7.058, 5.377], [3.448, 3.771, 1.868], [8.554, 1.468, 7.45], [6.264, 9.448, 3.621], [7.57, 2.657, 1.587], [4.354, 5.98, 2.796], [8.107, 9.584, 5.875], [7.574, 3.469, 9.903], [1.094, 10.218, 3.791], [0.423, 10.642, 9.206], [8.96, 10.07, 8.883], [1.741, 8.639, 7.839], [4.701, 2.803, 9.665], [0.056, 7.445, 9.66], [2.791, 3.775, 7.282], [3.871, 7.663, 9.395], [3.151, 6.511, 6.944], [9.094, 10.778, 2.977], [9.818, 1.447, 4.843], [5.83, 0.73, 6.543], [2.989, 10.463, 5.91], [8.401, 5.254, 1.573], [4.035, 2.291, 4.532], [6.536, 1.228, 3.708], [8.942, 5.996, 4.725], [6.876, 7.171, 2.309], [2.841, 5.02, 10.033], [0.042, 2.412, 7.836], [5.014, 1.564, 1.174], [8.934, 4.392, 7.579], [9.783, 1.853, 10.78], [0.334, 5.292, 2.704], [9.911, 3.0, 2.553]], "Sn": [[5.347, 7.388, 7.998], [6.089, 2.988, 0.249], [9.187, 3.583, 0.642], [5.14, 7.764, 3.439], [2.852, 8.488, 6.074], [10.655, 9.007, 8.091], [2.508, 0.763, 4.463], [7.018, 4.606, 8.194], [7.388, 10.621, 7.362], [7.261, 6.545, 0.43], [9.842, 1.134, 9.002], [8.444, 1.793, 3.301], [2.29, 10.851, 9.77], [7.314, 9.535, 10.187], [5.931, 2.425, 5.313], [8.025, 7.54, 5.839], [5.514, 10.838, 2.412], [9.853, 5.888, 8.706], [10.147, 10.297, 4.682], [9.543, 2.882, 6.305], [3.019, 1.855, 1.488], [10.633, 6.804, 3.916], [3.74, 5.528, 0.899], [1.744, 5.273, 6.212], [0.674, 3.518, 3.705]]}}, "run_times": ["r²SCAN response to a field in our DFT code, 4 runs (100 to 103 atoms): 27 to 34 s each on one H100."]}